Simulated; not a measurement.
{"formula": "LaO(O2)", "space_group": "Cmcm", "property": "effective masses", "method": {"name": "r²SCAN without spin–orbit coupling or phonons, as the bare bands' conductivity masses, averaged over each edge's carriers at 300 K", "program": "The DFT code and BoltzTraP2 26.3.1", "known_error": "We have no test on magnets or on bands as narrow as its electrons' and holes', whose masses depend strongly on the functional, and whose real carriers often hop as small polarons."}, "notes": ["A carrier's mass is the harmonic mean over directions.", "The distance to the next band is the least at one k-point, among the states within 0.1 eV of the edge.", "The masses are averaged over magnetic domains.", "The moments are held in their order, which a real crystal may have lost at 300 K. Another order, even of nearly the same energy, can halve or double a heavy mass.", "Values are capped at 50 mₑ. A heavier mass is only rough, and the interpolation's noise can make it far too light.", "The remaining notes are on the crystal's structure and ground state.", "Where the moments lie on non-metals, the gap in r²SCAN can be far narrower than a hybrid functional's.", "r²SCAN can choose the wrong magnetic order, or give one to a crystal that really has none."], "caution": "Some of these results are doubtful; see the notes after them.", "values": {"electron_mass_mₑ": 4.5, "electron_masses_by_direction_mₑ": {"along a": 2.8, "along c": 5.9, "along b": 7.7}, "electron_density_of_states_mass_mₑ": 5.8, "effective_density_of_conduction_states_at_300_K_per_cm3": 3.5e+20, "distance_to_the_next_conduction_band_of_its_spin_eV": 0.15, "hole_mass_mₑ": 4.5, "hole_masses_by_direction_mₑ": {"along c": 2.9, "along a": 3.3, "along b": "over 50"}, "hole_density_of_states_mass_mₑ": 6.3, "effective_density_of_valence_states_at_300_K_per_cm3": 3.9e+20, "distance_to_the_next_valence_band_of_its_spin_eV": 0.2}, "structure": {"cell": {"a": 4.089, "b": 12.915, "c": 4.079}, "sites": [["La", "4c", 0, 0.1538, 0.25], ["O", "4c", 0, 0.741, 0.25], ["O", "8g", 0.1614, 0.4429, 0.25]], "relaxed_in": "r²SCAN", "starting_structure": "a calculated one from the Alexandria database"}, "ground_state": {"method": "r²SCAN", "program": "dft", "energy_above_hull_meV_per_atom": 59, "magnetic_order": "antiferromagnetic", "kind_of_order_is_decided_in_this_method": false}, "notes_on_the_results": {"notes": ["Holes: 2.90 mₑ along c, 3.26 along a and 56 along b, with a harmonic mean of 4.48. Their density-of-states mass, with all bands and valleys, is 6.27 mₑ. At the edge's own wavevector, the next band of its spin lies 0.41 eV lower. Among the states within 0.1 eV of the edge, that vertical distance falls to about 0.20 eV.", "The gap of these bands, 0.81 eV, is well under HSE06's, 1.39, so their edges may be other states than the real ones, or have other shapes.", "The magnetic cell is twice as large as the crystal's primitive cell. That folds the bands, so the next band can be the same one, brought from another wavevector.", "The remaining notes are on the crystal's structure and ground state.", "The crystal's relaxation began in space group P2_1/m with 8 atoms in the primitive cell, and ended within 0.03 Å of the higher symmetry of space group Cmcm.", "The magnetic order is undecided, since the lowest states are too close to rank with confidence.", "The gap depends on the order: in r²SCAN and on the same k-points, another state, with a net moment of 1.0 μB per formula unit, has a gap that is 0.27 eV narrower."]}, "run_times": {"this_property": ["r²SCAN single point with band energies, 6 runs (16 atoms, 200 k-points, spin-polarised): from 12 s (bands at 1 k-point) to 48 s (bands at 100 k-points) on 16 vCPUs, summing to 2.8 min.", "BoltzTraP2, band interpolation and Boltzmann transport (16 atoms, 12 bands, 430 irreducible k-points): 6 s on 4 vCPUs (AMD EPYC).", "Together these used 44 vCPU-minutes."]}}